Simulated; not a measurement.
{"formula": "NiAgZn4", "space_group": "C2/m", "property": "relaxed structure and formation energy", "method": {"name": "r²SCAN", "program": "dft", "known_error": "On alloys and other crystals with few anions or none in our tests, it missed measured formation enthalpies by 0.05 eV per atom and volumes by 1.5% on average. Its competing phases and elements may have used any of our builds. Put on one zero, their energies agreed within 0.13 meV per atom in nine of ten, but about one magnetic run in fifty ended in another state."}, "notes": ["The hull is built from a list of measured and predicted phases of these elements, in the same method. Most of those were relaxed by a learned potential and then loosely by DFT, which in a few left the potential's cell as it was.", "In our tests the cohesive energies of 22 transition metals missed by 0.4 eV per atom on average, and a compound carries its elements' errors in proportion.", "The states at the Fermi level are averaged over about 0.1 eV.", "A label such as Zn1 counts that element's sites, in the structure's order.", "The formation energy is relative to ferromagnetic fcc Ni, fcc Ag and hcp Zn.", "Our list of phases has no other structure of this formula, so none was compared."], "structure": {"cell": {"a": 9.338, "b": 2.934, "c": 6.384, "beta": 110.1}, "sites": [["Ni", "2a", 0, 0, 0], ["Ag", "2c", 0, 0, 0.5], ["Zn", "4i", 0.3298, 0, 0.6926], ["Zn", "4i", 0.3449, 0, 0.1455]], "relaxed_in": "r²SCAN", "before_relaxation": {"source": "a calculated one from the Alexandria database", "space_group": "C2/m", "cell": {"a": 9.304, "b": 2.837, "c": 7.079, "beta": 112.37}, "sites": [["Ni", "2a", 0, 0, 0], ["Ag", "2c", 0, 0, 0.5], ["Zn", "4i", 0.3317, 0, 0.6926], ["Zn", "4i", 0.345, 0, 0.1486]]}}, "values": {"formation_energy_eV_per_atom": -0.09, "energy_above_hull_meV_per_atom": 67, "cohesive_energy_eV_per_atom": 2.33, "band_gap_eV": 0.0, "states_at_fermi_level_per_eV_per_atom": 0.28, "unenhanced_sommerfeld_coefficient_mJ_per_K2_per_mol_of_atoms": 0.66, "density_g_per_cm3": 8.65, "volume_Å3_per_atom": 13.69, "magnetic_order": "none", "dimensions_of_bonding": 3, "is_polar": false, "nearest_neighbours_Å": {"Ni–Zn": 2.46, "Ag–Zn": 2.67}, "neighbours": {"Ni": "8 Zn (4 at 2.46 and 4 at 2.53 Å) [cube]", "Ag": "10 Zn (4 at 2.67, 4 at 2.74 and 2 at 2.90 Å) and 2 Ag at 2.93 Å", "Zn1": "2 Ni at 2.53 Å, 8 Zn at 2.65 to 2.93 Å and 3 Ag (2 at 2.74 and 1 at 2.90 Å)", "Zn2": "2 Ni at 2.46 Å, 8 Zn at 2.55 to 2.93 Å and 2 Ag at 2.67 Å"}, "shortest_distances_of_other_pairs_Å": {"Ni–Ni": 2.93, "Ni–Ag": 3.19}, "lowest_mixture_of_other_formulas": [{"formula": "Ni16Zn53", "space_group": "Cmce", "share_of_atoms": 0.657, "formation_energy_eV_per_atom": -0.201, "structure_is_from": "the Materials Project"}, {"formula": "Ag2Zn", "space_group": "P-62m", "share_of_atoms": 0.25, "formation_energy_eV_per_atom": -0.038, "structure_is_from": "Alexandria"}, {"formula": "Ni2Zn11", "space_group": "I-43m", "share_of_atoms": 0.093, "formation_energy_eV_per_atom": -0.168, "structure_is_from": "the Materials Project"}], "energy_above_that_mixture_meV_per_atom": 67}, "notes_on_the_results": {"notes": ["DFT reaches this structure both by itself and after a learned potential has taken the relaxation's first steps. No distortion of lower symmetry was looked for, except any that an order of spins or orbitals brings, so the crystal may be unstable against one.", "No lower state came from starting with parallel or opposed spins."]}, "run_times": {"relaxation_and_ground_state": ["The learned potential PET-OMat, first guess at the structure, which DFT may not use (6 atoms): 10 s on 4 vCPUs (AMD EPYC).", "r²SCAN single point, 9 runs (6 atoms): from 11 s (120 k-points, spin-polarised) to 29 s (1,152 k-points) on 4 vCPUs (AMD EPYC), summing to 2.5 min.", "r²SCAN single point, 4 runs (12 atoms, spin-polarised, light settings): from 9 s to 18 s (both of those: 200 k-points) on 16 vCPUs (AMD EPYC), summing to 51 s.", "r²SCAN relaxation, 4 runs (6 atoms, 7 steps): from 10 s (200 k-points, spin-polarised) to 19 s (1,152 k-points) on 16 vCPUs (AMD EPYC), summing to 54 s.", "r²SCAN relaxation (6 atoms, 200 k-points, 2 steps): 9 s on 4 vCPUs (AMD EPYC).", "r²SCAN single point with band energies (6 atoms, 600 k-points, bands at 798 k-points): 14 s on 16 vCPUs (AMD EPYC).", "Together these used 43 vCPU-minutes."]}}